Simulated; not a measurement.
{"formula": "Mn3IrGe", "space_group": "P2_13", "property": "Mössbauer parameters", "of": {"nucleus": "193Ir"}, "method": {"name": "r²SCAN", "program": "dft", "known_error": "These runs use the DFT code's usual PAW data, as the ground state did."}, "notes": ["The hyperfine field rests on the calculated magnetic order, leaves out its orbital and dipolar parts, which can be as large, and isn't given as a value. It has hardly been tested at this nucleus, and may be several times off.", "Spin–orbit coupling is left out, which can move the gradients at and beside Ir. In our tests it moved some heavy elements' by next to nothing, and Bi's in Bi₂Se₃ by over half.", "The gradients are those of the magnetic state, whose order, uneven filling of the orbitals or slight distortion can give a site a gradient or an asymmetry that the structure's symmetry forbids.", "Where the asymmetry is near 1, the signs and Vzz's axis say little.", "The line was fitted to shifts from −2.26 to +0.26 mm/s, so one outside that range may be further off.", "The remaining notes are on the crystal's structure and ground state.", "A non-collinear magnetic order, of which none was calculated, may be lower.", "r²SCAN can give a metal moments that are too large, or that the real one lacks, and can choose the wrong order.", "r²SCAN's large moments on Mn made several metals' volumes over 5% too large in our tests."], "caution": "The crystal's structure or ground state is in some doubt; see the notes after the results.", "structure": {"cell": {"a": 6.638}, "sites": [["Mn", "12b", 0.0472, 0.1314, 0.7937], ["Ir", "4a", 0.5642, 0.5642, 0.5642], ["Ge", "4a", 0.1891, 0.1891, 0.1891]], "relaxed_in": "r²SCAN", "starting_structure": "a calculated one from the Materials Project"}, "values": {"sites": {"Ir": {"isomer_shift_mm_per_s": 0.37, "quadrupole_splitting_mm_per_s": 1.19, "Vzz_1e21_V_per_m2": 6.81, "asymmetry": 0.93, "Vzz_axis": "at 80° to its shortest bond (to Ge)", "contact_hyperfine_field_T": null}}}, "ground_state": {"method": "r²SCAN", "program": "dft", "energy_above_hull_meV_per_atom": 0, "magnetic_order": "ferrimagnetic", "kind_of_order_is_decided_in_this_method": false}, "notes_on_the_results": {"notes": ["The parameters are for atoms at rest. Velocities are for the γ ray of 73 keV. The splitting has the sign of eQVzz, for the ground level's tabulated quadrupole moment Q of +751 mb (Stone, IAEA, INDC(NDS)-0833, 2021).", "At Ir the calculation gives a contact hyperfine field of −40.6 T, counted as positive along the crystal's net spin moment.", "By Löwdin's projections in the DFT code, Ir's d orbitals hold 8.20 electrons, and dxy + dx²−y² − (dxz + dyz)/2 − dz² is +0.03, with z along the axis of Vzz. These counts move charge from anions to cations, so they compare only between sites with like neighbours, and to about 0.03 electron. A positive imbalance makes Vzz more positive, but uneven p orbitals, which aren't counted, often outweigh it.", "The isomer shift is against Ir metal, from the density at the nucleus by a straight line that is fitted to the measured shifts of 7 sites. So few sites make the known error itself unsure, and five of them are complex ions, which we calculated in salts of our own choice.", "The remaining notes are on the crystal's structure and ground state.", "The magnetic order is undecided, since the lowest states are too close to rank with confidence.", "In its magnetic order, a distortion strains the crystal by up to 1.6% and shifts atoms by up to 0.07 Å, which is averaged out in the structure that is given."]}, "run_times": {"this_property": ["r²SCAN single point with electric field gradients (20 atoms, 640 k-points, spin-polarised): 3.4 min on 16 vCPUs (Intel Xeon).", "r²SCAN single point with electric field gradients on a coarser k-mesh as a check (20 atoms, 336 k-points, spin-polarised): 2.2 min on 16 vCPUs (Intel Xeon).", "r²SCAN single point (20 atoms, 432 k-points, spin-polarised): 4.0 min on 16 vCPUs (AMD EPYC).", "Together these used 2.6 vCPU-hours."]}}